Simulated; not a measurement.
{"material": "amorphous Si₁₅Ge₅Se₈₀", "family": "infrared chalcogenide glasses", "design": {"base": "Se", "second": "Ge", "second_percent": 5, "third": "Si", "third_percent": 15, "fourth": null, "fourth_percent": 0}, "nominal_atomic_percent": {"Ge": 5.0, "Se": 80.0, "Si": 15.0}, "method": "One cell of this glass, which learned potentials quenched from the melt and DFT then relaxed. One cell's values scatter about the glass's. The melts were cooled under a load, which was chosen to bring six trial glasses near their measured densities. So fast a quench leaves more disorder than a real glass has, and the composition may really crystallise or unmix. VASP then calculated the cells in r²SCAN+rVV10 at one k-point, without spin. A cell counts as relaxed if no force is over 0.15 eV/Å. A learned potential proposes how the ions follow a strain or a field, and directions in which it slides are pinned. That can leave one cell's modulus a fifth too high. The moduli are Voigt's averages, an upper bound. Neighbours are counted within 0.4 Å of the sum of their covalent radii but not across four-membered rings, and their means are over the atoms. The mean bond length averages each kind of bond's median. The formation energy is from the elements' crystals and molecules, whose runs had their own cutoff and k-meshes, with no correction. The electrons' responses are plain r²SCAN's. The spectrum is of independent electrons on a finer mesh, with the empty bands raised by HSE06's shift. Tauc's line is fitted where α is 100,000 to 400,000 per cm. The index is at 1550 nm, from that spectrum alone. The index leaves out the defects' absorption, below the Tauc gap or under 0.25 eV in r²SCAN. A nearly gapless cell's index can be a fifth from the others'.", "check_against_measurements": {"summary": "Against measurements on chalcogenide films and glasses, this method's mean error, and its root-mean-square error in a change, were: density 3% low and 4% (32 cases, and 1 with no value); Young's modulus 14% low and 20% (32 cases); index 7% high and 11% (18 cases); dielectric constant κ 4% high and 24% (8 cases, and 2 with no value); Tauc gap 22% low and 29% (27 cases). Over amorphous materials of all sorts, they were 1% high and 2% for 50 bond lengths, and 1% high and 13% for 53 coordination numbers. Between like materials the Tauc gap did no better than predicting no change. There were too few cases to judge dielectric constant κ. No formation energy or thermal conductivity was compared.", "properties": {"density": {"bar": "met", "least_change_taken_as_resolved": "10%"}, "Young's modulus": {"bar": "missed, with an error in a change of 20%, against a bar of 13% and 44% for predicting no change", "least_change_taken_as_resolved": "22%"}, "refractive index": {"bar": "missed, with an error in a change of 11%, against a bar of 3.5% and 22% for predicting no change", "least_change_taken_as_resolved": "13%"}, "mean bond length": {"bar": "missed, with an error in a change of 2.7% among films, against a bar of 2% and 22% for predicting no change", "least_change_taken_as_resolved": "4%"}, "mean coordination number": {"bar": "missed, with an error in a change of 13% (15% among films), against a bar of 10% and 69% for predicting no change", "least_change_taken_as_resolved": "17%"}}, "failed": {"Tauc gap, between like materials": "an error in a change of 29%, against a bar of 9% and 24% for predicting no change"}}, "atoms_in_the_cell": {"Ge": 5, "Se": 80, "Si": 15}, "density_g_per_cm3": 3.829, "youngs_modulus_gpa": 11.63, "mean_coordination": 2.4, "mean_bond_length_angstrom": 2.333, "formation_energy_ev_per_atom": -0.189, "static_dielectric_constant": 6.719, "refractive_index": 2.314, "tauc_gap_ev": 2.027, "bulk_modulus_gpa": 9.446, "shear_modulus_gpa": 4.491, "electronic_dielectric_constant": 5.395, "hse06_gap_between_levels_at_gamma_ev": 2.123, "failures": [], "structure_from_the_learned_potential": {"cubic_cell_side_angstrom": 14.492, "positions_angstrom": {"Ge": [[9.525, 10.451, 12.305], [13.744, 1.348, 0.225], [6.498, 2.551, 14.473], [5.085, 5.966, 5.846], [4.504, 13.056, 13.844]], "Se": [[5.625, 9.806, 2.058], [2.097, 8.484, 6.134], [4.685, 6.656, 3.625], [5.875, 8.253, 11.099], [6.378, 9.332, 5.533], [7.594, 13.225, 10.957], [0.623, 8.085, 10.561], [1.866, 13.082, 9.458], [1.191, 9.861, 0.011], [4.589, 1.545, 0.97], [8.024, 5.677, 9.519], [2.694, 9.834, 4.277], [6.594, 1.865, 12.197], [5.05, 1.56, 8.128], [0.096, 5.604, 7.858], [14.345, 0.845, 12.501], [1.481, 2.708, 9.94], [10.108, 1.213, 12.086], [5.815, 5.006, 9.104], [9.451, 0.018, 10.207], [5.774, 7.764, 7.234], [3.567, 1.522, 4.956], [11.078, 11.886, 4.31], [9.218, 3.778, 8.708], [13.059, 9.834, 12.44], [12.671, 8.726, 5.836], [11.345, 6.789, 8.912], [12.794, 2.437, 8.025], [10.939, 9.306, 1.001], [4.259, 11.988, 11.715], [12.918, 12.3, 7.233], [1.709, 14.371, 7.484], [4.568, 8.229, 0.583], [1.706, 3.946, 13.513], [9.58, 0.715, 6.73], [10.017, 5.815, 14.286], [9.814, 9.985, 7.387], [3.817, 13.988, 10.537], [8.591, 5.025, 3.126], [3.198, 4.783, 6.696], [13.098, 9.647, 2.024], [7.716, 7.641, 12.412], [0.287, 9.869, 8.984], [9.566, 6.486, 5.948], [11.994, 6.245, 2.979], [12.588, 12.051, 11.935], [1.255, 12.222, 0.091], [12.054, 3.933, 6.341], [3.334, 9.474, 13.545], [8.405, 13.159, 7.102], [8.617, 3.014, 11.88], [9.195, 0.994, 4.447], [6.375, 4.902, 0.099], [6.416, 13.742, 2.154], [4.1, 6.843, 11.778], [0.945, 4.682, 2.544], [13.167, 4.367, 11.25], [6.487, 4.04, 5.698], [12.425, 14.118, 1.144], [4.978, 4.717, 11.261], [3.236, 12.518, 1.292], [1.767, 6.533, 9.279], [1.148, 7.032, 2.967], [12.637, 3.426, 0.314], [0.994, 1.292, 1.871], [8.054, 9.444, 13.898], [2.323, 10.041, 7.912], [10.682, 12.287, 13.302], [13.902, 6.799, 14.272], [3.813, 0.809, 13.322], [4.799, 12.641, 6.235], [8.621, 2.262, 1.02], [7.398, 12.053, 3.647], [6.795, 12.974, 14.448], [12.767, 0.787, 4.673], [6.815, 1.036, 4.647], [11.105, 8.845, 11.504], [0.275, 12.581, 3.835], [8.421, 7.348, 2.716], [8.291, 11.087, 10.36]], "Si": [[4.767, 8.906, 3.964], [10.874, 8.003, 7.036], [3.863, 0.153, 6.763], [12.892, 13.041, 5.085], [14.131, 3.866, 9.232], [11.608, 10.71, 6.188], [0.048, 4.703, 0.417], [13.643, 7.447, 1.973], [6.833, 13.366, 5.443], [8.463, 4.553, 0.926], [13.918, 14.456, 2.858], [10.406, 7.17, 1.632], [4.595, 3.006, 6.411], [0.38, 2.998, 11.908], [10.529, 5.167, 7.512]]}}, "structure_relaxed_by_dft": {"cubic_cell_side_angstrom": 14.549, "positions_angstrom": {"Ge": [[9.655, 10.502, 12.299], [13.826, 1.374, 0.201], [6.472, 2.585, 0.02], [5.155, 5.988, 5.834], [4.378, 13.151, 14.073]], "Se": [[5.611, 9.892, 2.068], [2.089, 8.442, 6.152], [4.726, 6.7, 3.63], [6.019, 8.252, 11.139], [6.325, 9.42, 5.56], [7.558, 13.159, 10.977], [0.597, 8.056, 10.548], [1.971, 13.082, 9.486], [1.286, 9.897, 14.539], [4.616, 1.629, 1.154], [8.052, 5.709, 9.644], [2.618, 9.807, 4.289], [6.46, 1.813, 12.317], [5.051, 1.577, 8.167], [0.06, 5.573, 7.829], [14.445, 0.852, 12.536], [1.466, 2.686, 9.931], [9.999, 1.148, 12.074], [5.854, 5.031, 9.107], [9.376, 14.487, 10.194], [5.809, 7.788, 7.231], [3.578, 1.526, 4.991], [11.144, 11.941, 4.281], [9.292, 3.819, 8.877], [13.191, 9.903, 12.552], [12.701, 8.762, 5.837], [11.39, 6.854, 8.912], [12.795, 2.393, 8.06], [11.093, 9.322, 0.924], [4.045, 12.128, 11.932], [12.958, 12.322, 7.229], [1.746, 14.387, 7.544], [4.671, 8.332, 0.54], [1.74, 3.966, 13.505], [9.626, 0.742, 6.716], [10.063, 5.846, 14.365], [9.806, 10.012, 7.32], [3.656, 14.201, 10.811], [8.521, 5.144, 3.128], [3.267, 4.811, 6.716], [13.215, 9.648, 2.032], [7.836, 7.66, 12.53], [0.369, 9.91, 8.999], [9.611, 6.464, 5.96], [12.085, 6.259, 2.966], [12.783, 12.149, 12.131], [1.215, 12.252, 0.212], [12.036, 3.912, 6.399], [3.426, 9.575, 13.547], [8.534, 13.197, 7.077], [8.484, 2.938, 11.873], [9.261, 1.004, 4.446], [6.388, 4.959, 0.007], [6.463, 13.743, 2.192], [4.18, 6.935, 11.756], [0.962, 4.667, 2.505], [13.227, 4.356, 11.256], [6.542, 4.039, 5.711], [12.486, 14.223, 1.139], [4.913, 4.737, 11.2], [3.142, 12.588, 1.488], [1.724, 6.51, 9.263], [1.203, 7.015, 2.93], [12.725, 3.461, 0.244], [0.988, 1.335, 1.885], [8.222, 9.498, 13.958], [2.425, 9.956, 7.967], [10.757, 12.357, 13.332], [13.995, 6.813, 14.287], [3.699, 0.868, 13.614], [4.85, 12.705, 6.286], [8.623, 2.35, 1.034], [7.436, 12.03, 3.713], [6.692, 12.95, 14.534], [12.799, 0.807, 4.687], [6.876, 1.011, 4.656], [11.299, 8.995, 11.428], [0.278, 12.686, 3.852], [8.525, 7.483, 2.745], [8.31, 11.031, 10.394]], "Si": [[4.733, 8.958, 3.975], [10.893, 8.032, 7.018], [3.89, 0.155, 6.798], [12.935, 13.107, 5.094], [14.158, 3.833, 9.217], [11.63, 10.748, 6.163], [0.09, 4.717, 0.364], [13.744, 7.442, 1.947], [6.892, 13.399, 5.472], [8.446, 4.64, 0.927], [13.967, 0.007, 2.871], [10.49, 7.218, 1.645], [4.636, 3.01, 6.424], [0.393, 3.005, 11.912], [10.546, 5.185, 7.587]]}}, "run_times": ["melt and quench on a learned NEP in LAMMPS, and an anneal on PET-MAD-S 1.6, 6 runs (100 atoms): 712 to 1,035 s each on 4 vCPUs (AMD EPYC, Intel Xeon).", "r²SCAN+rVV10 relaxation in VASP, 6 runs (100 atoms): 445 to 2,605 s each on 16 vCPUs (AMD EPYC).", "r²SCAN response to a field in VASP, 4 runs (100 atoms): 1,005 to 1,466 s each on 16 vCPUs (AMD EPYC, Intel Xeon).", "r²SCAN+rVV10 force constants in VASP, 4 runs (100 atoms): 474 to 816 s each on 16 vCPUs (AMD EPYC, Intel Xeon).", "r²SCAN+rVV10 elastic constants in VASP, 6 runs (100 atoms): 719 to 2,366 s each on 16 vCPUs (AMD EPYC, Intel Xeon).", "HSE06 levels in VASP, 4 runs (100 atoms): 200 to 494 s each on 16 vCPUs (AMD EPYC, Intel Xeon).", "r²SCAN optical spectrum in VASP, 4 runs (100 atoms): 425 to 493 s each on 16 vCPUs (AMD EPYC, Intel Xeon)."]}